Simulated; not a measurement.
{"film": "amorphous In–Ga–Zn oxide (In:Ga:Zn = 4:2:3)", "defect": "an added O₂ molecule", "series": "O₂ molecules in amorphous In–Ga–Zn oxide (In:Ga:Zn = 4:2:3), from site to site", "method": "Plane-wave PAW DFT in our DFT code, at the one k-point (¼, ¼, ¼) and at the film's own fixed lattice. r²SCAN found the structures, with the middle of a smooth cutoff at 330 eV in the searches and then at 540 eV. HSE06, DD-PBE0 and HISS are single points at those structures, at 510 eV. DD-PBE0 has 1/ε∞ = 0.267 of exact exchange, by the film's calculated ε∞, and HISS is a double range-separated hybrid. An even number of electrons was relaxed without spin, and then tested for a lower magnetic state in r²SCAN, but not in the hybrids. \"HSE06, relaxed\" is no single point, but has each structure converged again in HSE06. At each charge DFT relaxed starting structures about the site. Where a first round of those gave a form of the wanted sort, with an even number of electrons, a learned potential proposed more. The lowest form of that sort was taken, which needn't be the lowest in the cell. Where hops were searched, it then settled, step by step, into any lower minimum that it reaches with its charge kept, either over less than 0.2 eV or, if that minimum is no hop away, by a way no higher than its lowest hop. The film wasn't annealed about it. The two added O stay bonded: as a molecule at 0, a superoxide at −1 and a peroxide at −2. Unlike other even forms, the molecule was relaxed with spin, as a triplet, and has to keep at least 1.4 of its spin of 2 on its own atoms. Two separate added O may lie lower, and so may the charge −4, as two oxide ions. The first starts lay within about 3.5 Å of the chosen O, and were followed wherever they relaxed to. No dispersion correction was added, which would lower a molecule's energy in the film. Its turning and rattling are treated as harmonic vibrations, which is crude in a wide void. A formation energy has the Fermi level at the same method's conduction edge, counts O from ½O₂ at rest, and has Kumagai and Oba's correction for a charge's images. A level (q/q′) is the Fermi level at which those charges' lowest forms tie. Unless they say otherwise, levels are counted from the same method's conduction edge in the perfect cell, with its atoms at rest, so a positive one is in the band. The valence edge is that cell's highest filled level, and a level under it means that the holes would rather be in the band. Two charges' forms may lie at different places, and what is calculated from both then includes the energy of that move. The edges are from a 2×2×2 mesh through Γ. Electrons that spread over more than a quarter of the atoms are the band's, and give no value. Atoms' charges and spins, lengths and harmonic wavenumbers are r²SCAN's, the last with all but the defect's own atoms held. A free energy adds the ideal gases, those atoms' modes and an O₂'s spin states, less the chosen O's three modes for each O of the film that those atoms include or replace, and no other change in the film's vibrations or edges. To see whether the glass itself had relaxed, each of r²SCAN's forms was undone and relaxed, which can miss a gain. A form one hop away wasn't, and may include one. It's the end of a hop that was recorded, and others may end lower. In, Ga and Zn count as bonded to O, F or N within 2.65, 2.35 and 2.5 Å, and to Cl within 0.35 more. Two anions are bonded within 2.1 Å, or 2.3 with Cl. A metal's count of O leaves out an added O₂. Its bond to O is broken or made if it passes that length by 0.15 Å on both sides. Coordinates are in Å from the middle of the defect's anions, or from the O that has most of a lone hole, as are a form's distances to the chosen site and to other forms. The film's change leaves out any atom that is added or taken out, with its bonds.", "film's_making": "The film is modelled by 6 cubic, periodic and stoichiometric cells of 168 atoms, with no surface and no hydrogen of their own. A learned potential cooled each from a melt, at 10 K/ps from 1,900 to 700 K, at no pressure. 2 more of this film's cells were dropped for beginning to crystallise. r²SCAN relaxed the cells to zero pressure, though a cube keeps a shear stress of about 1 GPa, and aged them: it put a vacancy (neutral, and +2) or a proton at each O, or a hydride beside each metal atom, relaxed, undid that and relaxed again, and kept any form that was over 0.04 eV lower with no O–O or metal–metal bond. A wider search can still find lower ones. A sputtered or ALD film isn't made so, and its structure may differ.", "known_errors": "At 30 sites of ten such defects in three compositions, r²SCAN's search was repeated with up to twice the starts and other random shakes. Of their 55 forms, 51 kept their energy within 0.05 eV. The other four differed by 0.3 to 0.5 eV (20 to 35% of r²SCAN's mean gap), two each way, so a search can miss a lower form. In cells four times as large, relaxed again in r²SCAN at the lower cutoff and with no new search, 55 formation energies moved by 0.13 eV, and 39 levels by 0.12 (root mean squares; both about 9% of that gap). Those of charged added O, of two holes and of two trapped electrons moved by up to 0.5. At the same structures, 16 r²SCAN levels differed in VASP by 0.04 eV, and 47 formation energies by 0.08 (root mean squares; 3 and 6% of that gap). From each method's conduction edge, 27 two-electron levels of added O, and of N, F or Cl in an O's place, lay on average 0.60 eV higher in r²SCAN than in the RPA with G₀W₀'s edge, and 0.42 higher in HSE06 (20 and 14% of G₀W₀'s gap). DD-PBE0's and HISS's differed from the RPA's by 2 and 4% of it (root mean squares).", "lab_check": "No energy or level of this defect in an amorphous film was compared with a measurement, so those and their trends with composition are unchecked. We found no sound measured energy of a peroxide of In, Ga or Zn. In crystals, the enthalpies of making Li₂O₂, SrO₂ and BaO₂ from their metals' oxides and O₂ were compared with measured ones, at 298 K and with r²SCAN's harmonic modes. HSE06's were too high by 0.29 eV for each added O (a root mean square; 49% of their size), which misses our bar of 0.2 eV, DD-PBE0's by 49%, HISS's by 41% and r²SCAN's by 27%. HSE06's changes between metals were off by 17% of the measured changes, within our bar of 50%. HSE06's gap of amorphous InGaZnO₄ is 21% under measured ones, and DD-PBE0's and HISS's are 8 to 9% over.", "cell": {"atoms": "In32 Ga16 Zn24 O96", "side_Å": 13.03, "film's_density_g/cm³": 6.04}, "site": "cell 6, site 145, an O that was chosen beside its cell's widest void", "cell's_gap_eV": {"r²SCAN": 1.01, "HSE06": 2.14, "DD-PBE0": 3.0, "HISS": 3.04, "HSE06, relaxed": 2.21}, "calculated_static_permittivity_in_the_correction": 13.1, "charges": [{"charge": "0", "starting_structures": "28, of which 2 shared their charge with a band, or had another spin on the molecule", "it_is": "a triplet O₂ molecule", "bonds": ["O–O at 1.213 Å"], "its_anions": [{"atom": "O", "its_metals_(and_how_many_O_each_has)": "none", "Bader_charge_e": -0.09, "spin": 0.89}, {"atom": "O", "its_metals_(and_how_many_O_each_has)": "In at 2.59 Å (5 O)", "Bader_charge_e": -0.07, "spin": 0.89}], "from_the_chosen_site_Å": 2.51, "film's_change": {"furthest_move": "Zn by 0.42 Å", "bonds_made": "1 Ga–O and 1 Zn–O"}, "atoms_within_3.5_Å_xyz": "O -0.14 -0.47 0.36; O 0.14 0.47 -0.36; O 2.24 0.29 1.56; Ga -2.23 0.36 1.57; O -2.76 -0.10 -0.13; O -0.41 -1.44 -2.46; O -1.07 1.69 2.08; In 0.86 0.12 -2.82; Zn 2.42 1.72 0.30; O 2.26 1.28 -1.62; O -0.73 2.85 -0.92; O 0.86 -2.49 1.69; In -2.26 -1.68 -1.47; Ga 2.43 -1.58 1.31; Zn -0.12 -3.31 0.23", "its_own_atoms'_wavenumbers_cm⁻¹": [1498, 210, 195, 162, 136, 134], "formation_energy_eV": {"r²SCAN": 0.6, "HSE06": 1.1, "DD-PBE0": 1.08, "HISS": 1.01, "HSE06, relaxed": 1.09}, "to_add_for_a_free_energy_eV": {"against": "0.2 bar of O₂", "100 °C": 0.64, "250 °C": 0.88}}, {"charge": "−1", "starting_structures": "14, of which 1 shared their charge with a band, or had another spin on the molecule", "it_is": "a superoxide ion", "bonds": ["O–O at 1.333 Å"], "its_anions": [{"atom": "O", "its_metals_(and_how_many_O_each_has)": "Zn at 2.16 Å (4 O), In at 2.39 Å (5 O)", "Bader_charge_e": -0.45, "spin": 0.41}, {"atom": "O", "its_metals_(and_how_many_O_each_has)": "In at 2.40 Å (4 O)", "Bader_charge_e": -0.37, "spin": 0.5}], "from_the_chosen_site_Å": 5.06, "film's_change": {"furthest_move": "O by 1.02 Å", "move_over_0.5_Å": "5 O, 1 Zn and 1 Ga", "bonds_broken": "1 In–O", "bonds_made": "2 In–O, 1 Ga–O and 3 Zn–O"}, "its_own_atoms'_wavenumbers_cm⁻¹": [1144, 356, 230, 221, 194, 150], "highest_filled_Kohn–Sham_level,_where_it's_over_the_valence_edge_and_lies_at_the_defect,_from_the_conduction_edge_eV": {"r²SCAN": -0.74, "HSE06, relaxed": -1.86}, "formation_energy_eV": {"r²SCAN": 0.02, "HSE06": 0.25, "DD-PBE0": -0.15, "HISS": -0.33, "HSE06, relaxed": 0.2}, "of_which_the_images'_correction_in_r²SCAN_eV": 0.1, "to_add_for_a_free_energy_eV": {"against": "0.2 bar of O₂"}}, {"charge": "−2", "starting_structures": "40", "it_is": "a peroxide ion", "bonds": ["O–O at 1.471 Å"], "its_anions": [{"atom": "O", "its_metals_(and_how_many_O_each_has)": "Ga at 1.98 Å (4 O), Zn at 2.01 Å (3 O)", "Bader_charge_e": -0.7}, {"atom": "O", "its_metals_(and_how_many_O_each_has)": "In at 2.24 Å (4 O), In at 2.29 Å (5 O), Zn at 2.31 Å (4 O)", "Bader_charge_e": -0.74}], "from_the_chosen_site_Å": 2.41, "film's_change": {"furthest_move": "Zn by 1.00 Å", "move_over_0.5_Å": "1 Zn and 2 O", "bonds_broken": "1 In–O and 1 Zn–O", "bonds_made": "2 In–O, 1 Ga–O and 2 Zn–O"}, "its_own_atoms'_wavenumbers_cm⁻¹": [875, 555, 390, 328, 278, 222], "highest_filled_Kohn–Sham_level,_where_it's_over_the_valence_edge_and_lies_at_the_defect,_from_the_conduction_edge_eV": {"HSE06, relaxed": -1.72}, "formation_energy_eV": {"r²SCAN": -0.3, "HSE06": -0.1, "DD-PBE0": -0.83, "HISS": -0.8, "HSE06, relaxed": -0.21}, "of_which_the_images'_correction_in_r²SCAN_eV": 0.33, "to_add_for_a_free_energy_eV": {"against": "0.2 bar of O₂", "100 °C": 0.77}}], "between_the_charges'_forms_in_r²SCAN_Å": {"0 and −1": 6.0, "0 and −2": 0.3, "−1 and −2": 6.1}, "levels_from_the_conduction_edge_eV": {"(0/−2)": {"r²SCAN": -0.45, "HSE06": -0.6, "DD-PBE0": -0.95, "HISS": -0.91, "HSE06, relaxed": -0.65}, "(0/−1)": {"r²SCAN": -0.58, "HSE06": -0.84, "DD-PBE0": -1.23, "HISS": -1.34, "HSE06, relaxed": -0.89}, "(−1/−2)": {"r²SCAN": -0.32, "HSE06": -0.35, "DD-PBE0": -0.68, "HISS": -0.47, "HSE06, relaxed": -0.41}}, "correlation_energy_U,_the_second_electron's_level_less_the_first's_eV": {"r²SCAN": 0.26, "HSE06": 0.49, "DD-PBE0": 0.55, "HISS": 0.87, "HSE06, relaxed": 0.47}, "stablest_of_these_charges_at_the_conduction_edge,_before_any_hop": {"r²SCAN": "−2", "HSE06": "−2", "DD-PBE0": "−2", "HISS": "−2", "HSE06, relaxed": "−2"}, "those_methods_agree_on_it": true, "notes": ["At charge −1, the film doesn't go back once the defect is undone, but in r²SCAN stays 0.23 eV over where it began."], "note_on_the_runs": "A run of rough relaxations has up to four, with the time of all and the steps of the longest.", "run_times": ["rough r²SCAN relaxations of a search, in our DFT code, 8 runs (168 to 170 atoms): 51 to 2,902 s each on 8 vCPUs (AMD EPYC, Intel Xeon).", "rough r²SCAN relaxations of a search, in our DFT code, 29 runs (168 to 170 atoms): 86 to 3,573 s each on 4 vCPUs (AMD EPYC, Intel Xeon).", "relaxations with a learned potential, and not DFT, 2 runs (170 atoms): 6 to 8 s each on one shared H100.", "r²SCAN relaxation and single point, in our DFT code (170 atoms): 425 s on 16 vCPUs (AMD EPYC).", "single points in HSE06, DD-PBE0, HISS, with the search for lower states, in our DFT code, 3 runs (170 atoms): 41 to 211 s each on one H100.", "HSE06 relaxation and single point, in our DFT code, 4 runs (168 to 170 atoms): 25 to 84 s each on one H100.", "r²SCAN force constants by finite differences, in our DFT code, 4 runs (168 to 170 atoms): 440 to 1,128 s each on 8 vCPUs (AMD EPYC, Intel Xeon).", "r²SCAN relaxation and single point, in our DFT code, 6 runs (168 to 170 atoms): 179 to 1,120 s each on 8 vCPUs (AMD EPYC, Intel Xeon).", "the molecule O₂ in each method, in our DFT code (2 atoms): 291 s on 8 vCPUs (AMD EPYC).", "single points in HSE06, DD-PBE0, HISS, with the search for lower states, in our DFT code (168 atoms): 53 s on one H200.", "single points in r²SCAN, HSE06, DD-PBE0, HISS, with the search for lower states, in our DFT code (168 atoms): 136 s on one H200.", "single points in HSE06, with the search for lower states, in our DFT code (168 atoms): 36 s on one H200."]}